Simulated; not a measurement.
{"fragment": "H", "formula": "H", "face": "RhAl(110)", "about": "Part of a network of reactions for the thermal atomic layer deposition of RhAl on itself. The slab was cut from the crystal at rev-vdW-DF2's lattice (a = 2.990 Å), and is 6.4 Å thick, with its lowest 50% of atoms held and Al and Rh outermost. In rev-vdW-DF2 it had the lowest surface energy of 8 endings of 5 low-index faces that aren't polar, each in its smallest cell, at chemical potentials midway between those of the film's equilibria with its two neighbouring solids. In rev-vdW-DF2's tests of this slab with Cl, CO and an adatom, a finer k-mesh than the energies' moved an energy of adsorption by up to 0.04 eV (2.3%), a wider cell (where the site was the same) by 0.009 eV (0.5%), and more held layers by 0.06 eV (3.7%), where the percentages are of those energies' mean size.", "method": "Plane-wave PAW DFT. rev-vdW-DF2 made the structures and vibrations, from starts that learned potentials proposed, and r²SCAN+rVV10, optB88-vdW and RPBE are single points on those structures. optB88-vdW is close kin to rev-vdW-DF2, so their agreement shows little, and RPBE has no dispersion, so it binds large fragments too weakly. A star marks what is adsorbed. Each fragment is alone in its cell on a clean face, where a film that grows is crowded and rough. Energies are electronic, with no zero-point energy unless they say so. The slab is Al32Rh32, with its lowest 32 atoms held, in a cell of 1.01 nm² by 20 Å, with a dipole correction. Its k-mesh is 2×2 shifted for structures and 3×3 for energies, which are extrapolated from a Gaussian smearing of 0.2 eV. Each energy had a search for lower electronic states. rev-vdW-DF2's also tested for a magnet, and the other methods have spin only where it found one. Free molecules and solids were relaxed in rev-vdW-DF2 too, in cells and meshes of their own, and each method has one cutoff for them and the slab. Atoms count as bonded within 1.22 times the sum of their covalent radii plus 0.1 Å, and hollows of different stacking aren't told apart. Wavenumbers are with the slab held still, so by the reduced mass the stretch of a bond to one of its atoms is too low, by up to about half where that atom is much the lighter.", "search": "The learned potential PET-MAD relaxed 32 starts, which were made by docking it at random sites. Another learned potential relaxed 48 more starts. DFT relaxed 4 of the proposed structures.", "known_errors": ["Against 9 binding energies of H, O and small molecules on Ru, Rh and Ir, derived from measurements, the mean absolute error was 0.33 eV (29% of the mean size) in rev-vdW-DF2, 0.49 (43%) in r²SCAN+rVV10, 0.33 (29%) in optB88-vdW and 0.29 (25%) in RPBE. In rev-vdW-DF2, all of them were too strong. RPBE's error is mostly that of NH₃ and two alkanes, which it binds too weakly or not at all. In rev-vdW-DF2, 7 differences between them of over 0.2 eV (0.61 on average) were 25% off, and 100% had the right sign. So rev-vdW-DF2 missed our pass mark (0.2 eV and 25%, with differences under 50% off and 85% right in sign). Trends between faces are barely tested. No measured case had a halogen, a precursor or a large ligand, or was on Mo or a compound.", "A random 75 early fragments were searched again, about three times as hard and from another seed. In rev-vdW-DF2 that found a state over 0.1 eV lower (3% of a mean formation energy) in 6 of them, by at most 0.8 eV. The larger ones among them had had about 50 to 65 starts on PET-MAD, where later ones have 112."], "formation_energy_eV": {"reaction": "0.5 H2(g) → H*", "rev-vdW-DF2": -0.49, "r²SCAN+rVV10": -0.6, "optB88-vdW": -0.43, "RPBE": -0.37, "range": "0.23 eV, 49% of their mean size (0.17 eV without RPBE)", "signs": "agree"}, "in_rev-vdW-DF2": {"bonded": "H to 1 Al and 2 Rh", "bonds_to_the_slab_Å": {"H1–Rh(s)": [1.85, 1.85], "H1–Al(s)": [2.0]}, "bader_charge_e": -0.34, "work_function_eV": {"clean": 5.05, "with_it": 5.06}, "d_band_centre_of_the_bonded_atoms_when_clean_eV": -1.61, "largest_move_of_a_slab_atom_Å": 0.07, "wavenumbers_cm-1": "526 809 1059", "poses_and_their_eV_above_it_on_the_structures_mesh": [["H to 1 Al and 2 Rh", 0.0], ["H to 1 Rh", 0.08]], "structure_Å": "H1 0.00 0.00 0.93; Al(s) -1.44 1.02 -0.01; Rh(s) -0.49 -1.42 -0.14; Rh(s) 1.18 0.93 -0.14"}, "run_times": ["a search for a fragment's poses with the learned potential PET-MAD (65 atoms): 48 s on 16 vCPUs (Intel Xeon).", "relaxations with a learned potential, and not DFT (65 atoms): 4 s on one shared H100.", "rev-vdW-DF2 relaxation of a slab, 5 runs (64 to 65 atoms): 21 to 90 s each on 16 vCPUs (AMD EPYC, Intel Xeon).", "rev-vdW-DF2 single point on a slab, with a search for lower electronic states, 4 runs (64 to 65 atoms): 17 to 210 s each on 16 vCPUs (AMD EPYC, Intel Xeon).", "r²SCAN+rVV10 single point on a slab, with a search for lower electronic states, 2 runs (64 to 65 atoms): 60 to 75 s each on 16 vCPUs (AMD EPYC).", "optB88-vdW single point on a slab, with a search for lower electronic states, 2 runs (64 to 65 atoms): 26 to 27 s each on 16 vCPUs (AMD EPYC, Intel Xeon).", "RPBE single point on a slab, with a search for lower electronic states, 2 runs (64 to 65 atoms): 20 to 27 s each on 16 vCPUs (AMD EPYC).", "rev-vdW-DF2 force constants of an adsorbate by finite differences in the DFT code (65 atoms): 59 s on 16 vCPUs (Intel Xeon)."]}